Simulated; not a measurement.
{"title": "Dissociative adsorption, on Mo(110), with half a layer of O in threefold hollows (2×1): Si₂Cl₆ dissociates at its bond to SiCl₃", "sort": "dissociative adsorption", "process": "Steps of this sort occur in chemical vapour and atomic layer deposition. These molecules and this surface are one of many combinations that were calculated for comparison, and need not be a working process.", "equation": "Si₂Cl₆ → SiCl₃* + SiCl₃*", "notation": "A star marks what is bound to the surface. SiCl₃ is trichlorosilyl.", "surface": "Mo(110), with half a layer of O in threefold hollows (2×1)", "molecules": ["Si₂Cl₆, hexachlorodisilane (HCDS)"], "series": [{"series": "on several surfaces: Si₂Cl₆ dissociates at its bond to SiCl₃", "what_changes": "the surface", "here": "Mo(110), with half a layer of O in threefold hollows (2×1)"}], "method": {"slab": "The slab was cut from the bulk crystal, with 4 atomic layers. The lowest 2 are held at the bulk's places. The cell has r²SCAN+rVV10's own lattice constants. The pattern of O is borrowed from W(110). For this record DFT relaxed all but the 32 held atoms of the slab's 72 (Mo₆₄O₈), in a periodic cell of 10.89 by 10.89 Å at 109° (1.12 nm²) that is 25 Å high.", "dft": "Plane-wave PAW DFT in our DFT code, with a cutoff of 540 eV (around which the plane waves fade out), a 3×3 mesh of k-points centred on Γ, Gaussian smearing of 0.2 eV and a dipole correction. Each gas is one molecule in a box, at the same cutoff. Structures were converged on r²SCAN+rVV10's own forces, to 0.03 eV/Å unless a doubt says otherwise, by our optimiser, in which a learned potential only chooses the next point. Each energy is then a single point with a search for lower electronic states, magnetic ones included. The values in rev-vdW-DF2 and RPBE are such single points on r²SCAN+rVV10's structures, and not those methods' own minima or saddles. RPBE has no dispersion term, so can put a state that dispersion binds, as it does a large adsorbed molecule, far too high.", "search": "Paths were searched with the potential PET-MAD (PET-MAD-S 1.6, learned from r²SCAN without spin), with D3(BJ) added. From 9 choices of reacting atoms it relaxed 284 poses with the bonds half made, tried to climb from 3 of them to saddles, and drove the bonds from 78 other starts, and found 1 path. The choices were of these sorts: with the molecule's Si brought to an O atom bonded to three Mo, and its Si to a Mo atom bonded to ten Mo and one O; with the molecule's Si brought to an O atom bonded to three Mo, and its Si to a Mo atom bonded to ten Mo and two O; over one Mo atom; with the molecule's Si brought to a Mo atom bonded to ten Mo and one O, and its Si to a Mo atom bonded to ten Mo and one O; with the molecule's Si brought to a Mo atom bonded to ten Mo and two O, and its Si to a Mo atom bonded to ten Mo and one O; with the molecule's Si brought to a Mo atom bonded to ten Mo and one O, and its Si to a Mo atom bonded to ten Mo and two O; with only the ligand brought to a Mo atom bonded to ten Mo and one O. A second learned potential made 113 further searches for saddles and relaxed 200 poses of the adsorbed gas. 2 of the lowest paths were then tried in DFT. A path, or another reaction altogether, may exist.", "zero_point_terms": "They are harmonic, from the vibrations of 13 atoms at and around the reacting bonds, with all the others held. Each is for r²SCAN+rVV10's own states, and needn't suit a method whose value is between others. ", "warnings": "The optimiser's points go through the program's interface for dynamics, which can warn of a trajectory's energy whenever the search jumps to an unrelated structure. A real change of electronic state at a given structure shows against its single point, and is then listed as a doubt."}, "known_errors": ["This sort of step missed our check against measurements. Against 10 barriers from the gas to the dissociation of H₂, CH₄ and NH₃ on elemental metals, derived from experiments, r²SCAN+rVV10 was off by 0.34 eV on average (55% of their mean size), and too low in 9. Of 24 differences over 0.3 eV between those cases, r²SCAN+rVV10 had the right sign in 24, and was off by 0.26 eV (35%) on average. Most of the references are for a rigid face, where ours relaxes. That of H₂ on Ru is on the way in from the gas, where ours is a later saddle. No precursor was checked.", "In 97 random steps of this kind, searched with one potential, a second search with twice the tries found a path more than 0.1 eV lower, or one with no barrier, in 16, where barriers averaged 0.9 eV. Three slower ones hadn't ended, and neither search can find a mechanism that wasn't among its routes.", "On our structures, mostly of non-metals, VASP's single points repeated 133 of r²SCAN+rVV10's barriers to 0.008 eV on average (1% of their mean size), and 159 reaction energies to 0.012 eV (1%). A finer k-mesh moved such values by under 0.01 eV on average (under 1%), and by 0.17 eV at most.", "Energies are electronic ones, extrapolated to no smearing, with no zero-point, thermal or entropy terms and no spin–orbit coupling. They hold for this slab and coverage, and the slab's size wasn't varied for this case."], "doubts": ["Some of these results are doubtful; see the notes after them."], "reacting_bonds": {"where_the_product's_search_began": "with the molecule's Si brought to an O atom bonded to three Mo, and its Si to a Mo atom bonded to ten Mo and one O", "bonds_to_break": ["Si73–Si75"], "pairs_that_the_search_drew_together": ["Si73–O65", "Si75–Mo50"]}, "outcome": "No path for this step was found, so the barrier is unknown. One search ended thus: “It reacted in another way first.” The surface after the step is the product that the potential put first, relaxed by DFT. The lowest product found is another.", "values": [{"quantity": "barrier", "definition": "No path was found.", "eV": null}, {"quantity": "adsorption energy", "definition": "The energy of the adsorbed complex less that of the reactants apart. It's negative where the gas binds, before it reacts. Only places near the reacting sites were searched.", "eV": {"r²SCAN+rVV10": -0.77, "rev-vdW-DF2": -0.61, "RPBE": 0.56}, "agreement": "The slab's 2 methods with dispersion agree on the sign, and span 0.16 eV, or 21% of r²SCAN+rVV10's value. RPBE, without dispersion, has the opposite sign to r²SCAN+rVV10.", "zero_point_term_to_add_eV": {"r²SCAN+rVV10": 0.01}}, {"quantity": "reaction energy", "definition": "The energy of the surface after the step less that of the reactants apart. It's negative where the step releases energy.", "eV": {"r²SCAN+rVV10": -1.78, "rev-vdW-DF2": -1.36, "RPBE": 0.57}, "agreement": "The slab's 2 methods with dispersion agree on the sign, and span 0.42 eV, or 24% of r²SCAN+rVV10's value. RPBE, without dispersion, has the opposite sign to r²SCAN+rVV10.", "zero_point_term_to_add_eV": {"r²SCAN+rVV10": 0.05}}, {"quantity": "reaction energy to the lowest product found", "definition": "The same equation's energy, to the lowest product of a separate search over sites and conformers, which a learned potential proposed and DFT relaxed. No path to that product was calculated. This case's series take this value. Its route or site, before it relaxed: with only the ligand brought to a Mo atom bonded to ten Mo and one O. In it Si73 is bonded to O72, Cl78, Cl80 and Cl79; Si75 is bonded to O65, Cl76, Cl77 and Cl74.", "eV": {"r²SCAN+rVV10": -2.4, "rev-vdW-DF2": -1.95, "RPBE": -0.15}, "agreement": "The slab's 2 methods with dispersion agree on the sign, and span 0.45 eV, or 19% of r²SCAN+rVV10's value. RPBE, without dispersion, has the same sign as r²SCAN+rVV10."}], "states": {"about": "All of these are r²SCAN+rVV10's, unless a key names another method. An atom's number is its place in the cell, and a bonded neighbour is any atom within about 1.3 times the sum of the covalent radii, which at a saddle can be a mere contact. Energies count from the surface before the step, with any arriving gas far away. Where a molecule has no bound empty level, its LUMO is a state of its box. A d band's centre is taken from 10 eV below the Fermi level to 5 eV above. The dipole is the whole cell's, and is positive where its positive end is on top.", "in_order": [{"state": "the surface before the step", "is": "a minimum", "bonded_neighbours_Å": {"Mo50": "O66 2.02, 10 Mo at 2.60 to 3.18", "O65": "Mo49 2.02, Mo54 2.04, Mo53 2.05"}, "bader_charges_e": {"Mo50": 0.37, "O65": -1.09}, "work_function_eV": 5.17, "d_band_centres_from_the_fermi_level_eV": {"Mo50": -0.53}, "dipole_e_Å": -0.25}, {"state": "the arriving gas", "is": "a molecule of Si₂Cl₆", "lengths_Å": {"Si73–Si75": 2.33}, "bonded_neighbours_Å": {"Si73": "Cl80 2.03, Cl78 2.03, Cl79 2.03, Si75 2.33", "Si75": "Cl77 2.03, Cl76 2.03, Cl74 2.03, Si73 2.33"}, "bader_charges_e": {"Si73": 2.27, "Si75": 2.27}, "homo_lumo_gap_eV": {"r²SCAN+rVV10": 6.07}}, {"state": "the adsorbed complex", "is": "a minimum off the path, the lowest that was found with the gas whole and none of the step's bonds parted, which may lie at another site", "energy_eV": -0.77, "lengths_Å": {"Si73–Si75": 2.35, "Cl74–Mo57": 3.32, "Cl78–Mo61": 3.42}, "bonded_neighbours_Å": {"Mo57": "O69 2.04, 10 Mo at 2.59 to 3.20", "Mo61": "O69 2.04, O72 2.05, 10 Mo at 2.60 to 3.17", "Si73": "Cl80 2.03, Cl79 2.04, Cl78 2.05, Si75 2.35", "Cl74": "Si75 2.05", "Si75": "Cl77 2.03, Cl76 2.04, Cl74 2.05, Si73 2.35", "Cl78": "Si73 2.05"}, "bader_charges_e": {"Mo57": 0.39, "Mo61": 0.63, "Si73": 2.27, "Cl74": -0.77, "Si75": 2.27, "Cl78": -0.77, "sum over the atoms from the gas": -0.01}, "work_function_eV": 4.84, "dipole_e_Å": -0.04}, {"state": "the surface after the step", "is": "a minimum", "energy_eV": -1.78, "lengths_Å": {"Si73–Si75": 4.21, "Si73–O65": 1.61, "Si75–Mo50": 3.24}, "bonded_neighbours_Å": {"Mo50": "O66 2.24, 10 Mo at 2.61 to 3.16", "O65": "Si73 1.61, Mo53 2.16, Mo54 2.24", "Si73": "O65 1.61, Cl80 2.02, Cl79 2.03, Cl78 2.07", "Si75": "O66 1.63, Cl77 2.01, Cl76 2.03, Cl74 2.06"}, "bader_charges_e": {"Mo50": 0.17, "O65": -1.51, "Si73": 3.11, "Si75": 3.1, "sum over the atoms from the gas": 1.63}, "work_function_eV": 4.66, "dipole_e_Å": 0.07, "other_bonds_since_the_reactants": "O66–Si75 formed, and Mo49–O65 parted"}]}, "structures": {"about": "Positions in Å of the reacting groups and the atoms that hold them, with the vacuum along +z. The slab is periodic in its plane, so two bonded atoms may be printed a cell apart. The minima and saddles are r²SCAN+rVV10's.", "the surface before the step": "Mo49 3.52 5.22 12.63; Mo50 2.61 7.78 12.63; Mo53 6.37 5.11 12.70; Mo54 5.46 7.67 12.70; O65 4.93 6.05 13.81; O66 4.03 8.62 13.81", "the surface after the step": "Mo49 3.49 5.15 12.53; Mo50 2.67 7.71 12.56; Mo53 6.37 5.17 12.72; Mo54 5.44 7.67 12.75; O65 5.90 6.33 14.48; O66 3.97 8.56 14.17; Si73 6.78 6.21 15.83; Cl74 1.51 9.59 15.63; Si75 3.27 8.52 15.63; Cl76 2.73 6.61 16.07; Cl77 4.48 9.30 17.04; Cl78 8.28 4.82 15.59; Cl79 7.67 7.98 16.25; Cl80 5.71 5.59 17.43"}, "notes_on_the_results": {"doubts": ["Off the path, the search met a minimum at -1.55 eV in r²SCAN+rVV10, in which bonds have already changed (Si73–Cl78 and Cl74–Si75 parted). So there may be an easier way, and no value counts from it."]}, "run_times": ["search for the step's paths with the learned potential PET-MAD and D3(BJ), 2 runs (80 atoms): 7,412 to 11,960 s each on 16 vCPUs (AMD EPYC).", "first guesses at the step's saddles with the learned potential PET-MAD and D3(BJ), 2 runs (80 atoms): 272 to 312 s each on 16 vCPUs (AMD EPYC).", "searches for saddles and their ends with a learned potential, and not DFT, 5 runs (80 atoms): 3 to 760 s each on one shared H100.", "turning groups about their bonds, with no energies, 2 runs: 2 to 3 s each on 4 vCPUs (AMD EPYC, Intel Xeon).", "relaxations with a learned potential, and not DFT, 3 runs (80 atoms): 12 to 35 s each on one shared H100.", "checks of the proposed structures with the learned potential PET-MAD and D3(BJ), 3 runs (80 atoms): 27 to 98 s each on 8 vCPUs (AMD EPYC).", "r²SCAN+rVV10 relaxation in our DFT code, with the learned potential PET-MAD choosing the steps, 7 runs (72 to 80 atoms): 118 to 977 s each on 16 vCPUs (AMD EPYC, Intel Xeon).", "r²SCAN+rVV10 single point in our DFT code, with a search for lower electronic states, 7 runs (72 to 80 atoms): 649 to 1,501 s each on 16 vCPUs (AMD EPYC, AMD EPYC 9755, Intel Xeon).", "r²SCAN+rVV10 relaxation of a molecule in our DFT code, with the learned potential PET-MAD choosing the steps (8 atoms): 18 s on 8 vCPUs (AMD EPYC).", "r²SCAN+rVV10 single point of a molecule in our DFT code, with a search for lower electronic states (8 atoms): 25 s on 8 vCPUs (AMD EPYC).", "r²SCAN+rVV10 search for saddles and their ends in our DFT code, with the learned potential PET-MAD choosing the steps, 2 runs (80 atoms): 5,458 to 8,632 s each on 16 vCPUs (Intel Xeon).", "search for the lowest product with the learned potential PET-MAD and D3(BJ) (80 atoms): 254 s on 16 vCPUs (AMD EPYC).", "rev-vdW-DF2 single point in our DFT code, with a search for lower electronic states, 5 runs (72 to 80 atoms): 355 to 1,284 s each on 16 vCPUs (AMD EPYC, Intel Xeon).", "RPBE single point in our DFT code, with a search for lower electronic states, 5 runs (72 to 80 atoms): 341 to 654 s each on 16 vCPUs (AMD EPYC, Intel Xeon).", "rev-vdW-DF2 single point of a molecule in our DFT code, with a search for lower electronic states (8 atoms): 36 s on 8 vCPUs (Intel Xeon).", "RPBE single point of a molecule in our DFT code, with a search for lower electronic states (8 atoms): 17 s on 8 vCPUs (Intel Xeon).", "r²SCAN+rVV10 force constants by finite differences in our DFT code, 4 runs (72 to 80 atoms): 1,295 to 5,265 s each on 16 vCPUs (AMD EPYC, Intel Xeon).", "r²SCAN+rVV10 force constants by finite differences in our DFT code (8 atoms): 246 s on 8 vCPUs (Intel Xeon)."]}